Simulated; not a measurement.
{"formula": "ZrTi3Cu2", "space_group": "P4mm", "property": "orbital make-up of the electronic states", "method": {"name": "r²SCAN, with Löwdin's projections of the states", "program": "our DFT code", "known_error": "In our tests on 61 crystals, our DFT code and VASP agreed within 0.05 eV on a centre and 1 point on a share nine times in ten, but another choice of orbitals often changes a share by 10 to 60% of itself, and typically moves a centre by 0.1 eV, or by 0.3 for an early metal's d and 0.7 for a metal's p."}, "notes": ["Our DFT code projects the states on free atoms' orbitals, made orthogonal by Löwdin's method, and our own script averages over energy, so counts and shares are approximate.", "A shell's centre is the mean energy of the middle 80% of its filled states, over all its element's atoms, and its marks are the means around their 10% and 90% points. Its count includes its share of the bonds, so a formally empty shell has one too.", "Energies are from the Fermi level, and states are counted down to −12 eV, or −17 for Zr 4d and Ti 3d. A shell may have gaps between its marks, so its centre is a mean and needn't be a level. Weight in a distant band can pull a mark far out, and the centre too.", "Densities of states are of both spins, and are converged to about 5%, except beside narrow peaks and in dips. Those at the Fermi level are averaged over about 0.1 eV, so beside a steep edge they take in its tail.", "The rest of the states lies in shells that aren't named, such as most elements' outer s, or in no orbital, as between the atoms. Most metals' empty p shells aren't projected on, so their neighbours' counts and shares take in part of that weight."], "values": {"filled_shells": {"Zr 4d": {"electrons_per_atom": 3.3, "centre_eV": -1.67, "lower_mark_eV": -3.9, "upper_mark_eV": -0.5}, "Ti 3d": {"electrons_per_atom": 2.9, "centre_eV": -1.47, "lower_mark_eV": -3.8, "upper_mark_eV": -0.5}, "Cu 3d": {"electrons_per_atom": 9.7, "centre_eV": -3.57, "lower_mark_eV": -4.1, "upper_mark_eV": -2.6}}, "states_at_the_fermi_level_per_eV_per_atom": 0.49, "mean_states_per_eV_per_atom_in_ranges_from_the_fermi_level": {"−1.5 to 0 eV": 1.06, "−0.3 to 0 eV": 0.42, "0 to 0.3 eV": 0.71, "0 to 1.5 eV": 1.25}, "shares_at_the_fermi_level_percent": {"Ti 3d": 50, "Zr 4d": 14, "Cu 3d": 4, "the rest": 32}, "states_at_the_fermi_level_per_eV_per_atom_of_its_element": {"Zr 4d": 0.4, "Ti 3d": 0.49, "Cu 3d": 0.065}}, "structure": {"cell": {"a": 3.01, "c": 10.715}, "sites": [["Zr", "1a", 0, 0, 0], ["Ti", "1a", 0, 0, 0.3302], ["Ti", "1b", 0.5, 0.5, 0.4993], ["Ti", "1b", 0.5, 0.5, 0.805], ["Cu", "1a", 0, 0, 0.6527], ["Cu", "1b", 0.5, 0.5, 0.1859]], "relaxed_in": "r²SCAN", "starting_structure": "a calculated one from the Open Quantum Materials Database"}, "ground_state": {"method": "r²SCAN", "program": "our DFT code", "energy_above_hull_meV_per_atom": 16, "magnetic_order": "none"}, "notes_on_the_results": {"notes": ["Within 1.5 eV of the Fermi level the density of states, per eV and atom and averaged over about 0.1 eV, is highest (1.71) at the upper end of that range. Within 1.5 eV of the Fermi level it is lowest (0.41) at −0.25 eV."]}, "run_times": {"this_property": ["Our DFT code, r²SCAN single point with density of states (6 atoms, 576 k-points, 2,904-point k-mesh for the density of states): 57 s on 4 vCPUs (AMD EPYC)."]}}